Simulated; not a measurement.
{"material": "Im-3m Cr(100) on P4/nmm InBi(001)", "family": "joints between two conductors", "design": {"substrate": "InBi", "film": "Cr", "fit": 1}, "method": "One abrupt interface between two stoichiometric slabs in vacuum, at 0 K, with the film strained to the substrate. Indices are on the axes of each space group's standard setting. Each crystal was relaxed beforehand in r²SCAN+rVV10 in VASP. The learned potential PET-MAD ranked its faces and endings, and with D3 chose the arrangement, and but for magnetic metals and some other magnets set the film's thinning and inner displacements and each slab's far face, which DFT holds as they are. r²SCAN+rVV10 in our DFT code (PAW, 480 eV, dipole correction) relaxed up to 6 Å on each side of the interface, and the same atoms of each slab alone, for up to three pairs of endings. The values are those of the pair with the highest work of separation less the cost of its two cuts, which is the potential's less what the bare slabs gain in DFT.", "check_against_measurements": {"summary": "The works were compared with published values for 30 pairs. The 6 pairs of solid elements, whose values rest on estimated surface energies, were 0.27 J/m² off (root mean square), but the 24 of a metal on a carbide, nitride or boride, mostly measured as liquid drops and then raised by 28% (the median by which the solid metals' calculated surface energies exceed their liquids' measured surface tensions), were 1.3 J/m² too high on average, and their differences hardly beat predicting none (1.15 against 1.26 J/m²). The work functions of 41 faces, nearly all of elements, were 0.31 eV off, and 0.11 eV too low on average. Works between other compounds, and the distance, are unchecked. About a fifth of the library was added after this comparison: most of its magnets, ordered alloys and semimetals, every crystal of over 24 atoms, and those with Pr, Nd or a noble gas.", "properties": {"work of separation": {"bar": "missed, with an error in a change of 1.18 J/m², against a bar of 0.45 and 1.44 for predicting no change", "least_change_taken_as_resolved": "1.45 J/m²"}, "contact potential": {"bar": "missed, with an error in a change of 0.41 eV, against a bar of 0.30 and 0.82 for predicting no change", "least_change_taken_as_resolved": "0.45 eV"}}}, "warnings": ["r²SCAN makes chromium's moments several times too large, and its real order is a spin-density wave, so these values needn't be real chromium's.", "Chromium's calculated lattice constant is 2.3% over the measured one, so the strains aren't real chromium's.", "Nothing tests whether the two crystals would react, or whether this interface could be grown. Other faces, endings or oxygen contents can give very different values."], "caution": "Some of these results are doubtful; see the notes after them.", "substrate": {"formula": "InBi", "space_group": "P4/nmm", "lattice_lengths_A": [4.867, 4.867, 5.165], "face": "(001)", "cells_in_the_ending": 1, "outer_planes_before_relaxing": "Bi, In₂ at 1.9 Å", "bare_work_function_eV": 4.53}, "film": {"formula": "Cr", "space_group": "Im-3m", "lattice_lengths_A": [2.951, 2.951, 2.951], "face": "(100)", "cells_in_the_ending": 1, "outer_planes_before_relaxing": "Cr, Cr at 1.5 Å, Cr at 3.0 Å", "note": "The lattice lengths are the unstrained crystal's, and the bare levels the strained film's.", "bare_work_function_eV": 3.8}, "fit": "5 cells of Cr(100) on 2 of InBi(001), with [02-1] along [110], in 47.4 Å² and 64 atoms; the film is strained by +4.3% and +4.3% in the plane and −4.8% along its normal", "values": {"work_of_separation_J_per_m2": 1.66, "shortest_distance_across_A": 2.76, "contact_potential_eV": -0.73}, "standard_errors": {}, "definitions": {"work_of_separation_J_per_m2": "The energy to part the interface into two relaxed slabs, with the film still strained.", "shortest_distance_across_A": "The shortest distance between an atom of the substrate and one of the film.", "contact_potential_eV": "The film's work function less the substrate's, on the bare faces that join."}, "search": ["the learned potential PET-MAD, with D3's dispersion, relaxed 32 placings, and has a work of separation of 2.45 J/m² for this one", "InBi ends, before relaxing and in one cell of its face, in Bi, In₂ at 1.9 Å", "Cr ends, before relaxing and in one cell of its face, in Cr, Cr at 1.5 Å, Cr at 3.0 Å", "the potential has no spin, and was given V in place of Cr", "in the search, magnetic Cr kept its bulk's structure throughout"], "other_endings": [], "bonding": "shortest distance across 2.76 Å (Cr–Bi, the film's atom first); contacts within 1.17 times their covalent radii and 0.7 Å of both atoms' shortest: Cr–Bi 19.0 per nm² at 2.76–3.33 Å, Cr–In 16.9 per nm² at 2.79–3.10 Å", "magnetism": ["bulk Cr is antiferromagnetic, with 2.7 µB on Cr, which came lowest from 3 collinear starts in VASP's r²SCAN before it was relaxed, by 293 meV for each magnetic atom; longer and non-collinear orders weren't tried, and the real crystal's may differ", "in our DFT code's spheres, which differ from VASP's, its magnetic atoms nearest the interface have 3.0 to 3.2 µB on Cr, against 3.4 µB on Cr at the bare face; inside the slab they have 2.8 µB on Cr", "Cr's cells are counted as magnetic ones, and its slab's moments needn't cancel", "with spins started as in the bulk, the joined cell has −0.9 µB, and its parts 0.0"], "moments_of_the_structures_atoms_bohr_magnetons": [-0.0, -0.0, -0.0, -0.0, -0.0, -0.0, -0.0, -0.0, 0.0, -0.01, -0.01, -0.11, -0.0, -0.0, -0.0, -0.0, -0.01, -0.01, -0.01, -0.0, -0.02, -0.01, -0.01, -0.09, -3.4, 2.79, -2.61, 2.76, -2.78, 2.81, -2.67, 3.18, -3.4, 2.79, -2.62, 2.76, -2.81, 2.8, -2.77, 3.04, -3.4, 2.79, -2.61, 2.76, -2.78, 2.81, -2.71, 3.18, -3.4, 2.79, -2.61, 2.76, -2.78, 2.8, -2.67, 3.02, -3.4, 2.79, -2.61, 2.76, -2.78, 2.8, -2.7, 3.12], "structure": {"cell_A": [[4.867, 4.867, 0.0], [-4.867, 4.867, 0.0], [0.0, 0.0, 38.4]], "symbols": "Bi In In Bi Bi In In Bi Bi In In Bi Bi In In Bi Bi In In Bi Bi In In Bi Cr Cr Cr Cr Cr Cr Cr Cr Cr Cr Cr Cr Cr Cr Cr Cr Cr Cr Cr Cr Cr Cr Cr Cr Cr Cr Cr Cr Cr Cr Cr Cr Cr Cr Cr Cr Cr Cr Cr Cr", "substrate_atoms": 24, "positions_from_the_learned_potential_A": [[0.01, 2.44, 6.54], [0.0, 0.0, 8.33], [-2.42, 7.3, 8.33], [-2.43, 4.87, 10.22], [0.0, 2.43, 11.54], [0.0, 0.0, 13.44], [2.43, 2.43, 13.44], [-2.43, 4.87, 15.33], [0.32, 3.44, 17.92], [0.12, 0.45, 17.34], [2.18, 2.73, 20.14], [-3.41, 4.54, 20.14], [0.01, 7.31, 6.54], [0.0, 4.87, 8.33], [-2.42, 2.44, 8.33], [2.43, 4.87, 10.22], [0.0, 7.3, 11.54], [0.0, 4.87, 13.44], [-2.43, 2.43, 13.44], [2.43, 4.87, 15.33], [-0.87, 7.26, 17.43], [0.14, 6.45, 20.15], [2.23, 7.3, 17.36], [3.18, 5.72, 20.18], [-3.64, 4.64, 31.86], [0.25, 1.72, 30.45], [-3.64, 4.64, 29.05], [0.25, 1.72, 27.64], [-3.64, 4.64, 26.23], [0.25, 1.72, 24.83], [-3.64, 4.64, 23.42], [0.25, 1.72, 22.02], [-0.72, 3.67, 31.86], [-1.69, 5.61, 30.45], [-0.72, 3.67, 29.05], [-1.69, 5.61, 27.64], [-0.72, 3.67, 26.23], [-1.69, 5.61, 24.83], [-0.72, 3.67, 23.42], [-1.69, 5.61, 22.02], [0.25, 6.59, 31.86], [-0.72, 8.53, 30.45], [0.25, 6.59, 29.05], [-0.72, 8.53, 27.64], [0.25, 6.59, 26.23], [-0.72, 8.53, 24.83], [0.25, 6.59, 23.42], [-0.72, 8.53, 22.02], [3.17, 5.61, 31.86], [-2.67, 2.69, 30.45], [3.17, 5.61, 29.05], [-2.67, 2.69, 27.64], [3.17, 5.61, 26.23], [-2.67, 2.69, 24.83], [3.17, 5.61, 23.42], [-2.67, 2.69, 22.02], [2.2, 2.69, 31.86], [1.23, 4.64, 30.45], [2.2, 2.69, 29.05], [1.23, 4.64, 27.64], [2.2, 2.69, 26.23], [1.23, 4.64, 24.83], [2.2, 2.69, 23.42], [1.23, 4.64, 22.02]], "relaxed_positions_A": [[0.01, 2.44, 6.54], [0.0, 0.0, 8.33], [-2.42, 7.3, 8.33], [-2.43, 4.87, 10.22], [0.0, 2.43, 11.54], [0.0, 0.0, 13.44], [2.43, 2.43, 13.44], [-2.43, 4.87, 15.33], [0.4, 3.44, 17.64], [0.08, 0.4, 17.3], [2.09, 2.78, 20.02], [-3.29, 4.5, 20.07], [0.01, 7.31, 6.54], [0.0, 4.87, 8.33], [-2.42, 2.44, 8.33], [2.43, 4.87, 10.22], [0.0, 7.3, 11.54], [0.0, 4.87, 13.44], [-2.43, 2.43, 13.44], [2.43, 4.87, 15.33], [-0.82, 7.13, 17.37], [0.12, 6.35, 20.1], [2.28, 7.36, 17.35], [3.18, 5.73, 20.09], [-3.64, 4.64, 32.09], [0.25, 1.72, 30.69], [-3.64, 4.64, 29.28], [0.25, 1.72, 27.88], [-3.64, 4.64, 26.37], [0.26, 1.72, 24.92], [-3.64, 4.64, 23.42], [0.26, 1.72, 22.0], [-0.72, 3.67, 32.09], [-1.69, 5.61, 30.69], [-0.72, 3.67, 29.28], [-1.69, 5.61, 27.88], [-0.72, 3.67, 26.39], [-1.69, 5.62, 24.93], [-0.72, 3.67, 23.45], [-1.7, 5.6, 22.07], [0.25, 6.59, 32.09], [-0.72, 8.53, 30.69], [0.25, 6.59, 29.28], [-0.72, 8.53, 27.88], [0.25, 6.59, 26.38], [-0.72, 8.53, 24.91], [0.25, 6.59, 23.42], [-0.71, 8.54, 21.98], [3.17, 5.61, 32.09], [-2.67, 2.69, 30.69], [3.17, 5.61, 29.28], [-2.67, 2.69, 27.88], [3.18, 5.61, 26.37], [-2.67, 2.69, 24.93], [3.18, 5.61, 23.42], [-2.65, 2.68, 22.05], [2.2, 2.69, 32.09], [1.23, 4.64, 30.69], [2.2, 2.69, 29.28], [1.23, 4.64, 27.88], [2.2, 2.69, 26.38], [1.23, 4.64, 24.93], [2.2, 2.7, 23.42], [1.23, 4.63, 22.04]], "largest_force_eV_per_A": 0.068}, "notes_on_the_results": {"warnings": ["The joined cell has rearranged, moving an atom of In in InBi by 2.1 Å, and another search could end elsewhere.", "The calculated cell of InBi differs in shape from its measured one by over 5%, so the fit and the strains may not be the real crystal's.", "In the joined cell, through much of the slab of InBi, some distances between neighbours have changed by about 0.9 Å beyond any strain, so it may no longer have the structure that is named."]}, "run_times": ["structure search with the learned potential PET-MAD and D3 (64 atoms): 93 s on 16 vCPUs (AMD EPYC).", "r²SCAN+rVV10 relaxation of a slab in our DFT code, 3 runs (24 to 64 atoms): 25 to 314 s each on 16 vCPUs (AMD EPYC).", "r²SCAN+rVV10 single point of a slab in our DFT code (64 atoms): 203 s on 60 vCPUs (AMD EPYC).", "r²SCAN+rVV10 single point of a slab in our DFT code, 2 runs (24 to 40 atoms): 28 to 86 s each on 16 vCPUs (AMD EPYC)."]}